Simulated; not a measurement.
{"formula": "Nb2CoIrGe2", "space_group": "Pm", "property": "electric field gradients and quadrupole couplings", "method": {"name": "r²SCAN", "program": "dft", "known_error": "These runs use's own PAW data, which differ from the ground state's."}, "notes": ["The gradients are for atoms at rest. Vzz is the tensor's principal value of largest size. A coupling is the size of eQVzz/h, for the isotope's tabulated quadrupole moment Q (Stone, IAEA, INDC(NDS)-0833, 2021). A site's number counts its element's sites in the structure's order.", "Spin–orbit coupling is left out, which can move the gradients at and beside Ir. In our tests it moved some heavy elements' by next to nothing, and Bi's in Bi₂Se₃ by over half.", "The remaining notes are on the crystal's structure and ground state.", "r²SCAN puts the magnetic metals Cr, Fe and Co too low in energy beside many of their compounds, so one that has been made can seem unstable, most of all where that element is among its competing phases.", "In an intermetallic compound, boride, carbide or silicide of a transition metal, the gap in r²SCAN can be too wide as well as too narrow."], "caution": "Some of these results are doubtful; see the notes after them.", "values": {"sites": {"Nb1": {"Vzz_1e21_V_per_m2": -0.36, "asymmetry": 0.04, "isotope": "93Nb", "quadrupole_coupling_size_MHz": 2.82, "highest_NQR_line_MHz": 0.47}, "Nb2": {"Vzz_1e21_V_per_m2": 1.38, "asymmetry": 0.18, "isotope": "93Nb", "quadrupole_coupling_size_MHz": 10.7, "highest_NQR_line_MHz": 1.78}, "Nb3": {"Vzz_1e21_V_per_m2": 1.36, "asymmetry": 0.81, "isotope": "93Nb", "quadrupole_coupling_size_MHz": 10.5, "highest_NQR_line_MHz": 1.65}, "Nb4": {"Vzz_1e21_V_per_m2": 1.18, "asymmetry": 0.06, "isotope": "93Nb", "quadrupole_coupling_size_MHz": 9.16, "highest_NQR_line_MHz": 1.53}, "Nb5": {"Vzz_1e21_V_per_m2": 1.45, "asymmetry": 0.52, "isotope": "93Nb", "quadrupole_coupling_size_MHz": 11.2, "highest_NQR_line_MHz": 1.83}, "Nb6": {"Vzz_1e21_V_per_m2": 1.28, "asymmetry": 0.02, "isotope": "93Nb", "quadrupole_coupling_size_MHz": 9.93, "highest_NQR_line_MHz": 1.66}, "Nb7": {"Vzz_1e21_V_per_m2": -1.14, "asymmetry": 0.76, "isotope": "93Nb", "quadrupole_coupling_size_MHz": 8.79, "highest_NQR_line_MHz": 1.39}, "Nb8": {"Vzz_1e21_V_per_m2": 1.1, "asymmetry": 0.58, "isotope": "93Nb", "quadrupole_coupling_size_MHz": 8.5, "highest_NQR_line_MHz": 1.38}, "Co1": {"Vzz_1e21_V_per_m2": 0.38, "asymmetry": 0.89, "isotope": "59Co", "quadrupole_coupling_size_MHz": 3.83, "highest_NQR_line_MHz": 0.75}, "Co2": {"Vzz_1e21_V_per_m2": -1.5, "asymmetry": 0.22, "isotope": "59Co", "quadrupole_coupling_size_MHz": 15.3, "highest_NQR_line_MHz": 3.26}, "Co3": {"Vzz_1e21_V_per_m2": -0.28, "asymmetry": 0.47, "isotope": "59Co", "quadrupole_coupling_size_MHz": 2.87, "highest_NQR_line_MHz": 0.602}, "Co4": {"Vzz_1e21_V_per_m2": -1.29, "asymmetry": 0.08, "isotope": "59Co", "quadrupole_coupling_size_MHz": 13.1, "highest_NQR_line_MHz": 2.81}, "Ir1": {"Vzz_1e21_V_per_m2": 3.13, "asymmetry": 0.6, "Vzz_axis": "along its bonds to Ge and Nb", "isotope": "191Ir", "quadrupole_coupling_size_MHz": 61.7, "highest_NQR_line_MHz": 32.6}, "Ir2": {"Vzz_1e21_V_per_m2": -1.77, "asymmetry": 0.54, "Vzz_axis": "at 35° to its shortest bond (to Ge)", "isotope": "191Ir", "quadrupole_coupling_size_MHz": 35.0, "highest_NQR_line_MHz": 18.3}, "Ir3": {"Vzz_1e21_V_per_m2": -1.55, "asymmetry": 0.24, "Vzz_axis": "at 54° to its shortest bond (to Ge)", "isotope": "191Ir", "quadrupole_coupling_size_MHz": 30.5, "highest_NQR_line_MHz": 15.4}, "Ir4": {"Vzz_1e21_V_per_m2": 3.7, "asymmetry": 0.43, "Vzz_axis": "along its bonds to Ge and Nb", "isotope": "191Ir", "quadrupole_coupling_size_MHz": 73.0, "highest_NQR_line_MHz": 37.6}, "Ge1": {"Vzz_1e21_V_per_m2": 0.79, "asymmetry": 0.09, "isotope": "73Ge", "quadrupole_coupling_size_MHz": 3.76, "highest_NQR_line_MHz": 0.627}, "Ge2": {"Vzz_1e21_V_per_m2": -1.01, "asymmetry": 0.59, "isotope": "73Ge", "quadrupole_coupling_size_MHz": 4.8, "highest_NQR_line_MHz": 0.776}, "Ge3": {"Vzz_1e21_V_per_m2": -1.37, "asymmetry": 0.14, "isotope": "73Ge", "quadrupole_coupling_size_MHz": 6.5, "highest_NQR_line_MHz": 1.08}, "Ge4": {"Vzz_1e21_V_per_m2": 0.72, "asymmetry": 0.66, "isotope": "73Ge", "quadrupole_coupling_size_MHz": 3.42, "highest_NQR_line_MHz": 0.549}, "Ge5": {"Vzz_1e21_V_per_m2": -1.77, "asymmetry": 0.28, "isotope": "73Ge", "quadrupole_coupling_size_MHz": 8.39, "highest_NQR_line_MHz": 1.39}, "Ge6": {"Vzz_1e21_V_per_m2": -0.7, "asymmetry": 0.62, "isotope": "73Ge", "quadrupole_coupling_size_MHz": 3.31, "highest_NQR_line_MHz": 0.535}, "Ge7": {"Vzz_1e21_V_per_m2": 0.77, "asymmetry": 0.18, "isotope": "73Ge", "quadrupole_coupling_size_MHz": 3.65, "highest_NQR_line_MHz": 0.606}, "Ge8": {"Vzz_1e21_V_per_m2": 1.36, "asymmetry": 0.6, "isotope": "73Ge", "quadrupole_coupling_size_MHz": 6.45, "highest_NQR_line_MHz": 1.04}}}, "structure": {"cell": {"a": 7.162, "b": 4.121, "c": 13.682, "beta": 99.77}, "sites": [["Nb", "1a", 0, 0, 0], ["Nb", "1a", 0.2385, 0, 0.7494], ["Nb", "1a", 0.4879, 0, 0.5029], ["Nb", "1a", 0.7459, 0, 0.2416], ["Nb", "1b", 0.0101, 0.5, 0.5055], ["Nb", "1b", 0.2452, 0.5, 0.2411], ["Nb", "1b", 0.5031, 0.5, 0.006], ["Nb", "1b", 0.7644, 0.5, 0.7583], ["Co", "1a", 0.1858, 0, 0.5659], ["Co", "1a", 0.6882, 0, 0.0615], ["Co", "1a", 0.941, 0, 0.8171], ["Co", "1b", 0.186, 0.5, 0.0602], ["Ir", "1a", 0.4336, 0, 0.3097], ["Ir", "1b", 0.438, 0.5, 0.8157], ["Ir", "1b", 0.6881, 0.5, 0.5671], ["Ir", "1b", 0.9363, 0.5, 0.311], ["Ge", "1a", 0.1238, 0, 0.381], ["Ge", "1a", 0.3706, 0, 0.1174], ["Ge", "1a", 0.6351, 0, 0.8803], ["Ge", "1a", 0.8825, 0, 0.631], ["Ge", "1b", 0.1213, 0.5, 0.8796], ["Ge", "1b", 0.367, 0.5, 0.6265], ["Ge", "1b", 0.6244, 0.5, 0.377], ["Ge", "1b", 0.8737, 0.5, 0.1178]], "relaxed_in": "r²SCAN", "starting_structure": "a calculated one from the Open Quantum Materials Database"}, "ground_state": {"method": "r²SCAN", "program": "dft", "energy_above_hull_meV_per_atom": 28, "magnetic_order": "none"}, "notes_on_the_results": {"notes": ["By Löwdin's projections in the DFT code, Ir1's d orbitals hold 7.93 electrons, and dxy + dx²−y² − (dxz + dyz)/2 − dz² is +0.03, with z along the axis of Vzz; Ir2's d orbitals hold 7.93 electrons, and dxy + dx²−y² − (dxz + dyz)/2 − dz² is +0.02, with z along the axis of Vzz; Ir4's d orbitals hold 7.94 electrons, and dxy + dx²−y² − (dxz + dyz)/2 − dz² is +0.03, with z along the axis of Vzz. These counts move charge from anions to cations, so they compare only between sites with like neighbours, and to about 0.03 electron. A positive imbalance makes Vzz more positive, but uneven p orbitals, which aren't counted, often outweigh it.", "The gradient at Ir1, Ir2, Ir3 and Ir4 is less sure than the known error says.", "Where the asymmetry is near 1, Vzz's sign and axis say little."]}, "run_times": {"this_property": ["r²SCAN single point with electric field gradients (24 atoms, 96 k-points): 79 s on 4 vCPUs (Intel Xeon).", "r²SCAN single point (24 atoms, 96 k-points): 55 s on 16 vCPUs (AMD EPYC).", "Together these used 20 vCPU-minutes."]}}